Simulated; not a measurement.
{"formula": "U2PH2S", "space_group": "P-3m1", "property": "optical response and colour of a metal", "method": {"name": "r²SCAN", "program": "dft", "known_error": "In our tests on 21 metals, its reflectance near 633 nm missed the measured one by 4 percentage points in the median, but by 19 to 28 in copper, TiN and AuAl₂, and in an earlier test by 38 in VN."}, "notes": ["The spectrum is that of independent particles, without local fields or spin–orbit coupling. The free electrons' damping isn't calculated, but taken as 0.1 eV. The transitions between bands are smeared by 0.1 eV, and their lifetimes, which would smooth peaks and dips, are left out.", "A reflectance is a flat surface's at normal incidence, and the colour is that of its mirror reflection in daylight. They and ε are means over polarisations. The film is free-standing and has that mean ε, and the sunlight is AM1.5G. The sphere is far smaller than the wavelength, and a value for a range is a mean over photon energy. The dip is the lowest clear local minimum from 390 to 750 nm, and its place is only rough.", "These are the figures of the magnetic order that is given, and can change much with that order. The plasma energy and colour can be far off if the moments are false. Correlation, which makes the electrons of a narrow f band heavier, is left out, so the real plasma energies are probably lower. r²SCAN misplaces the f levels of uranium, so the transitions from or to them are unreliable.", "The lowest plasmon is taken as the first energy at which ε₁ rises through zero with an ε₂ under 2, or under 5 if that zero is sharp. The strongest peak of energy loss can lie far higher. Over 8 eV ε₁ often grazes zero, so the plasmon can be many eV wide, and another zero could have counted. Its energy hasn't been tested against measurement.", "The remaining notes are on the crystal's structure and ground state.", "A partly filled 5f shell has several states in r²SCAN, and a calculation can end in one that is up to 0.1 eV per atom above the lowest, with another gap and another ranking of the magnetic orders. In our tests, r²SCAN's volumes for metals with moments on uranium ran from 4% too small to 7% too large.", "DFT can miss strong correlation in the 5f bands of uranium, so the real states at the Fermi level may be quite different.", "r²SCAN can give a metal moments that are too large, or that the real one lacks, and can choose the wrong order."], "caution": "The crystal's structure or ground state is in some doubt; see the notes after the results.", "structure": {"cell": {"a": 3.852, "c": 7.422}, "sites": [["U", "2d", "1/3", "2/3", 0.2473], ["P", "1a", 0, 0, 0], ["H", "2d", "1/3", "2/3", 0.7469], ["S", "1b", 0, 0, 0.5]], "relaxed_in": "r²SCAN", "starting_structure": "a calculated one from the Alexandria database"}, "values": {"unscreened_plasma_energy_of_free_electrons_eV": 0.87, "least_unscreened_plasma_energy_over_polarisations_eV": 0.37, "polarisation_of_plasmon_and_onset": "across c", "lowest_plasmon_eV": 18.05, "interband_onset_eV": null, "reflectance_percent": {"450 nm": 36, "550 nm": 31, "633 nm": 24, "650 nm": 25}, "permittivity_at_633_nm": {"ε1": 7.6, "ε2": 3.4}, "dip_in_reflectance": {"wavelength_nm": 630, "reflectance_percent": 24}, "interband_ε2": {"0.5 eV": 18, "0.75 eV": 18, "1 eV": 14, "1.25 eV": 8.1, "1.5 eV": 5.3, "2 eV": 2.9, "3 eV": 9.2, "5 eV": 7.3}, "colour_CIELAB": {"L*": 62, "a*": -4, "b*": -8, "C*": 9}, "sunlight_absorbed_by_an_opaque_piece_percent": 67, "daylight_through_a_10_nm_film_percent": 57, "width_of_hyperbolic_range_eV": 0.0, "absorption_of_a_small_sphere_in_water_um2_per_um3": {"400 to 700 nm": 7.2, "700 to 1350 nm": 7.0}, "mean_interband_ε2_from_800_to_2500_nm": 13}, "ground_state": {"method": "r²SCAN", "program": "dft", "energy_above_hull_meV_per_atom": 0, "magnetic_order": "antiferromagnetic"}, "notes_on_the_results": {"notes": ["The free electrons' plasma energy is 0.87 eV (1.0 across c and 0.4 along c). The plasmon is given for light polarised across c, where the crystal conducts best. That polarisation's ε₁ first rises through zero at 0.16 eV, but with an ε₂ of 37 that is too damped to count as a plasmon. The lowest zero that is sharp, or has little loss, is the plasmon at 18.05 eV.", "Up to 8 eV, the mean ε₂ of the transitions between bands has local peaks of 9.4 at 2.9 eV, 13 at 4.2 eV and 11 at 6.0 eV. For light polarised across c, the ε₂ of the transitions between bands is already over 1 at 0.3 eV, the lowest energy that is looked at, so no onset is given. A clear window, in which it stays under 1 just above the plasmon, is looked for only where the plasmon lies under 5 eV.", "At 633 nm, depending on the polarisation, it reflects 22% across c and 28% along c, a contrast of 6 points.", "Between 0.5 and 5 eV, a small sphere of it in water absorbs with its most prominent peak at 1.34 eV, where its cross-section for each volume is 8.7 μm² per μm³ and ε is 2.9 + 7.3i for the polarisation that absorbs most. By 5 eV that cross-section has risen further, to 32. The sphere's plasmon needs ε₁ near −3.5 and a small ε₂.", "From 7.06 eV to 7.38 eV, ε₁ is negative for one polarisation and positive for another, and that is the widest of several such stretches. But to count as hyperbolic it has to be larger in size than ε₂ in both, and no such range is 0.05 eV wide. Within that stretch it comes nearest at 7.21 eV, where ε is 1.0 + 8.9i across c and −1.1 + 9.3i along c.", "The remaining notes are on the crystal's structure and ground state.", "The ground state's moments on uranium are the spins alone, without the orbital moments that spin–orbit coupling brings. The real moments on uranium, and their order, may be quite different, and in many such metals they vanish."]}, "run_times": {"this_property": ["r²SCAN single point with independent-particle optics (12 atoms, 676 k-points, 106 empty bands, k·p interpolation between the k-points, spin-polarised): 78 min on 16 vCPUs (Intel Xeon)."]}}